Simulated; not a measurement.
{"property": "adsorption energy", "adsorbate": "C4F6", "adsorbate_name": "hexafluorobutadiene", "adsorbate_formula": "C4F6", "surface": "bare TiN(100)", "series": ["Adsorption of the fluorocarbons on bare TiN(100), changing the carbon frame", "Adsorption of C4F6 on the metals, nitrides and oxides that meet in selective deposition, changing the surface"], "definition": "The energy of the slab with one adsorbate, less those of the relaxed clean slab and the free adsorbate, so that a negative one means binding. It has no zero-point, thermal or spin–orbit term.", "method": "Plane-wave PAW DFT, with a dipole correction and Gaussian smearing of 0.2 eV, extrapolated to none. r²SCAN+rVV10 relaxed the slabs at a cutoff of 570 eV with a shifted 2×2 mesh, and their energies are single points with a Γ-centred 3×3 mesh. rev-vdW-DF2 and vdW-DF2 each relaxed the lowest structure and its references again, with no search of its own (so a looser form may be lower in it) and with the slab scaled to its own lattice, at 510 eV (570 for vdW-DF2). The free adsorbate is in a box, at Γ with 0.01 eV of smearing, relaxed from a conformer that the learned potential OrbMol chose. The DFT code's cutoffs are the middle of a smooth edge, and its single points have its search for lower electronic states. The slab's runs have no spin.", "slab": "The slab was cut from the bulk crystal, with 4 atomic layers. The lowest 2 are held at the bulk's places. Its cell has 52 Ti and 52 N, and one adsorbate on one side, which is 0.86 per nm².", "search": "The learned potential PET-MAD with D3 and another learned potential proposed poses from 240 starts and 64 further moves. DFT took a few steps in 13 trials, and went on to relax 4. The search was for the whole molecule, and didn't look for its reactions, whose products may lie much lower. Starts were put in contact, so a barrier may lie between the gas and a structure here.", "known_errors": "Against 5 measured energies of small molecules on RuO₂, IrO₂ and TiN, r²SCAN+rVV10 failed our check. It missed them by 0.47 eV on average (41% of their mean), mostly binding too strongly. The other methods' errors in the energies were 31% in rev-vdW-DF2, 17% in vdW-DF2 and 36% in RPBE. None of those adsorbates had F. Against the RPA on its own structures, on Cu, Ru, Mo and TiN, r²SCAN+rVV10 bound molecules more strongly by 0.42 eV on average (44%, in 38 cases), and atoms and radicals by 0.45 eV (12%, in 17). rev-vdW-DF2 did so by 21% and 13%. In 70 random cases, two searches that were at least as thorough as this one differed by over 0.05 eV in five (by up to 1.2 eV, or about 50%), and in a sixth only one of them found a minimum with the molecule whole. So a lower structure is missed in a few per cent or more. In 25 cases, 1.3 to 2 times the area moved the energy by 0.02 eV on average (1%), and 0.19 at most. On ten metallic faces two more held layers moved CO's and O's energies by 0.06 eV on average (2%), and by 0.13 at most. ", "doubts": ["Some of these results are doubtful; see the notes after them."], "adsorption_energy_eV": {"r²SCAN+rVV10": -2.57, "rev-vdW-DF2": -1.99, "vdW-DF2": null}, "why_null": {"vdW-DF2": "It didn't keep this form in that functional. It is split into C4F4 (bonded to the surface's Ti) and 2 × F (bonded to the surface's Ti). Within the adsorbate 2 C–F bonds opened."}, "agreement": "The 2 functionals agree on the sign. They span 0.58 eV, or 23% of r²SCAN+rVV10's value.", "lower_product_from_another_start": {"about": "So in r²SCAN+rVV10 the whole adsorbate is at best metastable. The barrier to this wasn't calculated and may be high, and other products may lie lower.", "binding": "It is split into C4F5 (bonded to the surface's Ti) and F (bonded to the surface's Ti). Within the adsorbate 1 C–F bond opened.", "energy_from_the_same_zero_eV": {"r²SCAN+rVV10": -4.1, "rev-vdW-DF2": -3.47, "vdW-DF2": -3.94}}, "in_r²SCAN+rVV10": {"geometry": {"about": "A bond here is a distance within 0.4 Å of the sum of two covalent radii, or 0.3 Å with H.", "binding": "2 of its C are each bonded to 1 Ti of the surface; 2 of its F are each bonded to 1 Ti of the surface.", "bonds_to_the_surface": {"adsorbate C (which had bonds to 1 C and 2 F) to surface Ti (which had 5 N among its neighbours)": {"ang": [2.26, 2.26], "bond_index_ICOBI": [0.52, 0.52]}, "adsorbate F (which had bonds to 1 C) to surface Ti (which had 5 N among its neighbours)": {"ang": [2.19, 2.19], "bond_index_ICOBI": [0.22, 0.22]}}, "height_of_its_lowest_F_over_the_outermost_N_and_Ti_ang": 2.09, "its_most_changed_bonds_free_and_adsorbed_ang": {"C–F": [[1.312, 1.56], [1.312, 1.558], [1.308, 1.373], [1.309, 1.372]], "C–C": [[1.333, 1.481], [1.333, 1.481], [1.437, 1.346]]}, "largest_move_in_the_slab_but_for_H_ang": {"Ti": 0.14}, "shortest_distance_to_its_periodic_images_ang": 6.24}, "parts_of_the_energy_eV": {"straining_the_slab": 0.81, "straining_the_adsorbate": 5.37, "between_its_periodic_images_without_the_slab": -0.01, "joining_the_two_in_those_shapes": -8.74}, "rVV10's_term_within_the_whole_eV": -0.52, "bader_charges_e": {"net_on_the_adsorbate's_atoms": -1.42, "at_its_closest_bonds_before_and_after": {"adsorbate C (which had bonds to 1 C and 2 F)": [1.26, 0.66], "adsorbate F (which had bonds to 1 C)": [-0.67, -0.64], "surface Ti (which had 5 N among its neighbours)": [1.84, 1.92]}}, "dipole_of_the_free_adsorbate_debye": 1.0, "work_function_clean_and_covered_eV": [2.78, 4.28], "d_band_centre_of_the_clean_site_from_the_fermi_level_eV": {"Ti": 0.83}, "other_relaxed_structures": [{"binding": "2 of its C are each bonded to 1 Ti of the surface; 2 of its F are each bonded to 1 Ti of the surface.", "closest_bonds": ["adsorbate C (which had bonds to 1 C and 2 F) to surface Ti (which had 5 N among its neighbours), 2.26 Å", "adsorbate C (which had bonds to 1 C and 2 F) to surface Ti (which had 5 N among its neighbours), 2.26 Å"], "energy_from_the_same_zero_eV": -2.33}], "structure": {"about": "In Å, from the slab's nearest atom, with z along the outward normal.", "cell_ang": [[10.77, 0.0, 0.0], [0.0, 10.77, 0.0], [0.0, 0.0, 27.0]], "adsorbate": ["F 4.43 2.29 2.66", "C 3.57 1.33 2.19", "F 2.25 2.16 2.08", "C 3.30 0.41 3.32", "F 3.83 0.77 4.49", "C 2.55 -0.71 3.32", "F 2.42 -1.34 4.49", "C 1.80 -1.31 2.19", "F 1.25 -2.48 2.66", "F 0.53 -0.41 2.08"], "nearest_atoms_of_the_slab": ["Ti 0.00 0.00 0.00", "Ti 1.67 2.49 0.00", "Ti 4.12 0.83 0.05", "Ti 2.48 -1.64 0.05", "N 3.74 2.94 -0.05", "N 0.39 -2.09 -0.05", "N 2.06 0.42 -0.07", "Ti 5.79 3.32 -0.08", "Ti 0.83 -4.14 -0.08", "N 1.25 4.57 0.06", "N -2.08 -0.42 0.06", "N 6.21 1.25 0.05", "N 2.89 -3.72 0.05", "N -0.41 2.07 0.07", "N 4.55 -1.23 0.07", "Ti 3.31 4.98 -0.10", "Ti -1.67 -2.48 -0.09"]}}, "as_the_other_functionals_relaxed_it": {"rev-vdW-DF2": {"lattice_longer_by_percent": 0.1, "bond_from_its_C_to_Ti_ang": 2.27}}, "orbital_levels_from_the_vacuum_eV": {"about": "An empty level within 1.2 eV of the vacuum is left out.", "r²SCAN+rVV10": {"free_adsorbate": {"highest_filled": -6.39, "lowest_empty": -1.8}}}, "notes_on_the_results": {"doubts": ["It counts as whole, but has 2 C–F bonds stretched by over 18%, and so has gone part of the way to a reaction."]}, "runs_below": "They are those on the slab with its adsorbate, and any that ran out of memory. The references' had like inputs, and are left out with their warnings. The first steps were stopped after six on purpose, which the DFT code can call a failure.", "run_times": ["relaxations with a learned potential, and not DFT (114 atoms): 35 s on one shared H100.", "search for poses with the learned potential PET-MAD-S 1.6.0 and D3 (114 atoms): 1,423 s on 16 vCPUs (AMD EPYC).", "r²SCAN+rVV10 first steps from several poses in the DFT code, 4 runs (114 atoms): 373 to 1,093 s each on 8 vCPUs (AMD EPYC, Intel Xeon).", "r²SCAN+rVV10 relaxation, 4 runs (114 atoms): 138 to 344 s each on 8 vCPUs (AMD EPYC).", "r²SCAN+rVV10 single point, 3 runs (114 atoms): 242 to 500 s each on 16 vCPUs (AMD EPYC).", "run in the DFT code that needed more memory: 362 s on 8 vCPUs (AMD EPYC).", "rev-vdW-DF2 relaxation, 2 runs (114 atoms): 167 to 221 s each on 8 vCPUs (AMD EPYC, Intel Xeon).", "rev-vdW-DF2 single point, 2 runs (114 atoms): 69 to 75 s each on 16 vCPUs (AMD EPYC).", "vdW-DF2 relaxation, 2 runs (114 atoms): 268 to 795 s each on 8 vCPUs (AMD EPYC, Intel Xeon).", "vdW-DF2 single point, 2 runs (114 atoms): 71 to 112 s each on 16 vCPUs (AMD EPYC, Intel Xeon)."]}